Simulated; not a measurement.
{"formula": "La3Pd4Si4", "space_group": "Immm", "property": "surface energy and work function", "of": {"face": "(0 1 0)", "termination": "La3Pd4Si4, with La3Pd4Si4 at 2.15 Å beneath it as cut"}, "method": {"name": "r²SCAN on a slab", "program": "dft", "known_error": "In our r²SCAN tests, work functions were 0.2 eV too low on average and up to 0.7 (37 faces of 16 crystals), and five elements' mean surface energies within 21% of measurement; compounds' are untested."}, "notes": ["The surface stress is rough: in our test on one face of a metal, it went from 0.8 to 1.9 N/m with the mesh and the thickness.", "The cut breaks 15.2 La–Si (3.26 to 3.28 Å), 11.4 La–Pd (3.26 to 3.29 Å), 7.6 Pd–Si (2.47 to 2.51 Å) and 3.8 Pd–Pd (3.03 Å) bonds per nm², for the two new faces together.", "The slab is bare and stoichiometric. A learned potential (PET-OMat) chose its cut and starting positions, from which r²SCAN relaxed it. A reconstruction may have been missed, and no other thickness was tried."], "values": {"surface_energy_J_per_m2": 1.34, "work_function_eV": 3.61, "tensile_surface_stress_averaged_over_directions_N_per_m": 1.0, "outer_atoms_move_out_from_slab_middle_A": {"La": {"least": -0.26, "greatest": -0.04}, "Pd": -0.22, "Si": {"least": -0.04, "greatest": 0.07}}}, "structure": {"cell": {"a": 4.27, "b": 4.294, "c": 24.61}, "sites": [["La", "2a", 0, 0, 0], ["La", "4j", 0.5, 0, 0.3527], ["Pd", "4i", 0, 0, 0.2484], ["Pd", "4j", 0.5, 0, 0.0987], ["Si", "4i", 0, 0, 0.4511], ["Si", "4j", 0.5, 0, 0.1988]], "relaxed_in": "r²SCAN", "starting_structure": "a calculated one from the Materials Project", "slab": {"atoms": 55, "thickness_A": 10.7, "surface_cell": {"a": 4.27, "b": 24.61, "gamma": 90.0}}}, "ground_state": {"method": "r²SCAN", "program": "dft", "energy_above_hull_meV_per_atom": 0, "magnetic_order": "none"}, "run_times": {"this_property": ["The learned potential PET-OMat, first guess at the structure, which DFT may not use (11 atoms): 10 s on 4 vCPUs (Intel Xeon).", "The learned potential PET-OMat, screening and relaxations of candidate slabs, 3 runs (at most 112 atoms): from 31 s (1 face) to 3.2 min (15 faces) on 16 vCPUs, summing to 4.8 min.", "r²SCAN relaxation in a fixed cell, 3 runs (18 k-points, cell with vacuum): from 91 s (44 atoms, 5 steps) to 2.1 min (55 atoms, 6 steps) on 16 vCPUs (AMD EPYC), summing to 5.5 min.", "r²SCAN single point, 6 runs: from 44 s (11 atoms, 864 k-points) to 1.8 min (55 atoms, 39 k-points, cell with vacuum) on 16 vCPUs (AMD EPYC), summing to 7.6 min.", "Together these used 4.8 vCPU-hours.", "These runs were for 3 cuts of its faces together."]}}